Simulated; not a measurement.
{"formula": "La3Cu2Zn9", "space_group": "Immm", "property": "electric field gradients and quadrupole couplings", "method": {"name": "r²SCAN", "program": "dft", "known_error": "In our tests on 74 crystals, 83 quadrupole couplings of various elements lay typically 10% from the measured ones, and within 25% four times in five, though small ones can be far off."}, "notes": ["The gradients are for atoms at rest. Vzz is the tensor's principal value of largest size. A coupling is the size of eQVzz/h, for the isotope's tabulated quadrupole moment Q (Stone, IAEA, INDC(NDS)-0833, 2021). A site's number counts its element's sites in the structure's order."], "caution": "Some of these results are doubtful; see the notes after them.", "values": {"sites": {"La1": {"Vzz_1e21_V_per_m2": 4.11, "asymmetry": 0.99, "isotope": "139La", "quadrupole_coupling_size_MHz": 20.5, "highest_NQR_line_MHz": 3.93}, "La2": {"Vzz_1e21_V_per_m2": 5.59, "asymmetry": 0.58, "isotope": "139La", "quadrupole_coupling_size_MHz": 27.9, "highest_NQR_line_MHz": 5.76}, "Cu": {"Vzz_1e21_V_per_m2": 2.3, "asymmetry": 0.75, "Vzz_axis": "along b", "isotope": "63Cu", "quadrupole_coupling_size_MHz": 12.2, "highest_NQR_line_MHz": 6.67}, "Zn1": {"Vzz_1e21_V_per_m2": -3.26, "asymmetry": 0.41, "isotope": "67Zn", "quadrupole_coupling_size_MHz": 9.61, "highest_NQR_line_MHz": 2.8}, "Zn2": {"Vzz_1e21_V_per_m2": 4.82, "asymmetry": 0.46, "isotope": "67Zn", "quadrupole_coupling_size_MHz": 14.2, "highest_NQR_line_MHz": 4.11}, "Zn3": {"Vzz_1e21_V_per_m2": 4.58, "asymmetry": 0.78, "isotope": "67Zn", "quadrupole_coupling_size_MHz": 13.5, "highest_NQR_line_MHz": 3.7}}}, "structure": {"cell": {"a": 4.445, "b": 8.984, "c": 13.141}, "sites": [["La", "2a", 0, 0, 0], ["La", "4i", 0, 0, 0.3004], ["Cu", "4h", 0, 0.1906, 0.5], ["Zn", "2d", 0.5, 0, 0.5], ["Zn", "8l", 0, 0.2852, 0.1285], ["Zn", "8l", 0, 0.3552, 0.3419]], "relaxed_in": "r²SCAN", "starting_structure": "a calculated one from the Alexandria database"}, "ground_state": {"method": "r²SCAN", "program": "dft", "energy_above_hull_meV_per_atom": 45, "magnetic_order": "none"}, "notes_on_the_results": {"notes": ["By Löwdin's projections, Cu's d orbitals hold 9.78 electrons, and dxy + dx²−y² − (dxz + dyz)/2 − dz² is 0.00, with z along the axis of Vzz. These counts move charge from anions to cations, so they compare only between sites with like neighbours, and to about 0.03 electron. A positive imbalance makes Vzz more positive, but uneven p orbitals, which aren't counted, often outweigh it.", "At La1, La2, Zn1, Zn2 and Zn3, a coarser mesh of k-points may change the gradient by up to a quarter, or by 0.04 × 10²¹ V/m² where it is small.", "Where the asymmetry is near 1, Vzz's sign and axis say little."]}, "run_times": {"this_property": ["r²SCAN single point with electric field gradients, 2 runs (14 atoms): 17 s (400 k-points) and 31 s (768 k-points) on 16 vCPUs (AMD EPYC).", "r²SCAN single point (14 atoms, 400 k-points): 23 s on 16 vCPUs (AMD EPYC).", "Together these used 19 vCPU-minutes."]}}